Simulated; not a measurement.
{"formula": "Cr3Ni", "space_group": "Pm-3n", "property": "electric field gradients and quadrupole couplings", "method": {"name": "r²SCAN", "program": "our DFT code", "known_error": "In our tests on 74 crystals, none a known magnet or with a U, 83 quadrupole couplings lay typically 10% from the measured ones, but small ones can be far off, and in four salts with nearly degenerate d orbitals Fe's Mössbauer splittings were mostly 1.6 to 3 times too large."}, "notes": ["The gradients are for atoms at rest. Vzz is the tensor's principal value of largest size. A coupling is the size of eQVzz/h, for the isotope's tabulated quadrupole moment Q (Stone, IAEA, INDC(NDS)-0833, 2021).", "The gradient at Ni is less sure than the known error says. In our repeats of gradients over 0.3 × 10²¹ V/m² that passed our other checks, our DFT code's and VASP's sizes differed by over a quarter at 17 of 48 sites of Ni and 12 of 44 of Ir, against 4% of all others.", "The gradients are those of the magnetic state, whose order, uneven filling of the orbitals or slight distortion can give a site a gradient or an asymmetry that the structure's symmetry forbids. Where it makes a site's atoms differ, the largest is given. An NQR line leaves out the hyperfine field of that order, which would split it.", "The remaining notes are on the crystal's structure and ground state.", "r²SCAN puts the magnetic metals Cr, Fe and Co too low in energy beside many of their compounds, so one that has been made can seem unstable, most of all where that element is among its competing phases.", "r²SCAN can give a metal moments that are too large, or that the real one lacks, and can choose the wrong order."], "caution": "Some of these results are doubtful; see the notes after them.", "structure": {"cell": {"a": 4.602}, "sites": [["Cr", "6c", 0.25, 0, 0.5], ["Ni", "2a", 0, 0, 0]], "relaxed_in": "r²SCAN", "starting_structure": "a calculated one from the Alexandria database"}, "values": {"sites": {"Cr": {"Vzz_1e21_V_per_m2": 4.72, "asymmetry": 0.05, "Vzz_axis": "towards a neighbouring Cr", "isotope": "53Cr", "quadrupole_coupling_size_MHz": 17.1, "highest_NQR_line_MHz": 8.56}, "Ni": {"Vzz_1e21_V_per_m2": 3.64, "asymmetry": 0.0, "isotope": "61Ni", "quadrupole_coupling_size_MHz": 14.3, "highest_NQR_line_MHz": 7.13}}}, "ground_state": {"method": "r²SCAN", "program": "our DFT code", "energy_above_hull_meV_per_atom": 133, "magnetic_order": "antiferromagnetic"}, "notes_on_the_results": {"notes": ["Among the atoms of Cr, Vzz lies along 3 different directions.", "By Löwdin's projections, Cr's d orbitals hold 5.14 electrons, and dxy + dx²−y² − (dxz + dyz)/2 − dz² is −0.09, with z along the axis of Vzz. These counts move charge from anions to cations, so they compare only between sites with like neighbours, and to about 0.03 electron. A positive imbalance makes Vzz more positive, but uneven p orbitals, which aren't counted, often outweigh it.", "At Ni, a coarser mesh of k-points may change the gradient by up to a quarter, or by 0.04 × 10²¹ V/m² where it is small.", "The remaining notes are on the crystal's structure and ground state.", "Another structure of this formula, one from the Materials Project in space group Fm-3m, lies 29 meV per atom below the crystal.", "In its magnetic order, a distortion strains the crystal by up to 0.4%, which is averaged out in the structure that is given."]}, "run_times": {"this_property": ["Our DFT code, r²SCAN single point with electric field gradients, 2 runs (8 atoms, spin-polarised): 1.7 min (2,048 k-points) and 3.4 min (4,394 k-points) on 16 vCPUs (Intel Xeon).", "Our DFT code, r²SCAN single point (8 atoms, 1,024 k-points, spin-polarised): 66 s on 16 vCPUs (Intel Xeon).", "Together these used 99 vCPU-minutes."]}}